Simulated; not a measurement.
{"step": "BH* → B* + H*", "face": "Rh(111)", "about": "Part of a network of reactions for the thermal atomic layer deposition of Rh on itself. The slab was cut from the crystal at rev-vdW-DF2's lattice (a = 3.811 Å), and is 6.6 Å thick, with its lowest 50% of atoms held. In rev-vdW-DF2's tests of this slab with Cl, CO and an adatom, a finer k-mesh than the energies' moved an energy of adsorption by up to 0.01 eV (0.6%), a wider cell (where the site was the same) by 0.04 eV (2.1%), and more held layers by 0.06 eV (3.0%), where the percentages are of those energies' mean size. The clean slab has no moment in rev-vdW-DF2, but r²SCAN+rVV10 has a magnetic state that is 3 meV an atom lower, which isn't used.", "method": "Plane-wave PAW DFT in our DFT code. rev-vdW-DF2 made the structures and vibrations, from starts that learned potentials proposed, and r²SCAN+rVV10, optB88-vdW and RPBE are single points on those structures. optB88-vdW is close kin to rev-vdW-DF2, so their agreement shows little, and RPBE has no dispersion, so it binds large fragments too weakly. A star marks what is adsorbed. Each fragment is alone in its cell on a clean face, where a film that grows is crowded and rough. Energies are electronic, with no zero-point energy unless they say so. The slab is Rh64, with its lowest 32 atoms held, in a cell of 1.01 nm² by 22.5 Å, with a dipole correction. Its k-mesh is 2×2 shifted for structures and 3×3 shifted for energies, which are extrapolated from a Gaussian smearing of 0.2 eV. Each energy had a search for lower electronic states. rev-vdW-DF2's also tested for a magnet, and the other methods have spin only where it found one. Wavenumbers are with the slab held still, so by the reduced mass the stretch of a bond to one of its atoms is too low, by up to about half where that atom is much the lighter. Reactants and products are each at their lowest found, and apart, from runs that aren't among those timed here. Atoms count as bonded within 1.22 times the sum of their covalent radii plus 0.1 Å, and hollows of different stacking aren't told apart.", "search": "The learned potential PET-MAD began 18 scans and 40 guesses with the bonds half made, and refined the lowest, which it also tried at 24 other places. Another learned potential climbed from 32 copies of the lowest tops. DFT tried 3 of the lowest paths, and a lower one may exist. Moves between sites and conformers are taken to be faster than the step. One calculator jumped between all these structures, which is the likely cause of any warning on its trajectory's energy.", "known_errors": ["Against 15 barriers of small molecules on Ru, Rh, Ir and NiAl, derived from measurements (three are those of functionals that match molecular beams, one of them RPBE), the mean absolute error was 0.41 eV (46% of the mean size) in rev-vdW-DF2, 0.50 (55%) in r²SCAN+rVV10, 0.35 (39%) in optB88-vdW and 0.16 (18%) in RPBE. On average rev-vdW-DF2 put the 7 from the gas 0.56 eV (77%) too low, the 5 splittings on the surface 0.29 eV (31%) too low and the 3 recombinations 0.28 eV (22%) too high. In rev-vdW-DF2, 29 differences between them of over 0.2 eV (0.87 on average) were 58% off, and 86% had the right sign. So rev-vdW-DF2 missed our pass mark (0.2 eV and 25%, with differences under 50% off and 85% right in sign). RPBE met it. Trends between faces are barely tested. No measured case had a halogen, a precursor or a large ligand, or was on Mo or a silicide.", "A random 162 steps were searched again on PET-MAD alone, about three times as hard and from another seed. In rev-vdW-DF2 its top was over 0.1 eV lower (about 14% of a typical barrier) in 24, and that much higher in 11. Only 10 of the lower ones were converged saddles that lead to the products, and those were at most 0.5 eV lower.", "As a test of the program alone, VASP made r²SCAN+rVV10 single points on the same structures for 1099 steps of smaller fragments without spin. Its barriers differed from our DFT code's by a mean 0.004 eV (0.6% of their mean size), and by at most 0.03."], "outcome": "The top is a saddle that was converged on DFT's forces, with a negative curvature along its mode. DFT relaxations from its two sides gave the structures before and after it. Those could stop at 0.05 eV/Å, so either may be a shelf and no true minimum.", "top_above_the_reactants_eV": {"rev-vdW-DF2": 0.49, "r²SCAN+rVV10": 0.39, "optB88-vdW": 0.57, "RPBE": 0.6, "range": "0.21 eV, 41% of their mean size (0.18 eV without RPBE)"}, "reaction_energy_eV": {"rev-vdW-DF2": 0.15, "r²SCAN+rVV10": 0.03, "optB88-vdW": 0.24, "RPBE": 0.28, "range": "0.25 eV, 143% of their mean size (0.21 eV without RPBE)", "signs": "too near zero to tell"}, "rates": {"about": "By transition-state theory, at kT/h over the highest in free energy of the top and the two sides, with no tunnelling, diffusion or count of equivalent paths. Where two fragments meet, a constant is per site, and is to be multiplied by both coverages. The adsorbate's atoms vibrate harmonically on a rigid slab, with imaginary modes and those under 50 cm⁻¹ raised to that, which understates the entropy of what is loosely bound.", "°C": [200, 300, 400], "forward": {"rev-vdW-DF2_zero_point_change_to_the_top_eV": -0.06, "rev-vdW-DF2_prefactor_over_the_top_at_300_°C_per_s": "7.9e+12", "log10_rate_constant_per_s": {"rev-vdW-DF2": [8.3, 9.2, 9.7], "r²SCAN+rVV10": [9.4, 10.0, 10.5], "optB88-vdW": [7.5, 8.5, 9.2], "RPBE": [7.1, 8.2, 8.9], "range": [2.3, 1.8, 1.6], "range_without_RPBE": [1.9, 1.5, 1.3]}}, "backward": {"rev-vdW-DF2_zero_point_change_to_the_top_eV": -0.02, "rev-vdW-DF2_prefactor_over_the_top_at_300_°C_per_s": "1.6e+13", "log10_rate_constant_per_s": {"rev-vdW-DF2": [9.7, 10.4, 10.9], "r²SCAN+rVV10": [9.5, 10.2, 10.7], "optB88-vdW": [9.8, 10.5, 11.0], "RPBE": [9.9, 10.5, 11.0], "range": [0.4, 0.3, 0.3], "range_without_RPBE": [0.3, 0.3, 0.3]}}}, "in_rev-vdW-DF2": {"apart": {"BH*": "B to 3 Rh", "B*": "B to 3 Rh", "H*": "H to 3 Rh"}, "along_the_path": {"before": {"eV_against_the_top_on_the_structures_mesh": -0.18, "parting_B1–H2_Å": 1.3, "bonded": "B to 3 Rh; H to 1 Rh"}, "top": {"eV_against_the_top_on_the_structures_mesh": 0.0, "parting_B1–H2_Å": 1.91, "bonded": "B to 3 Rh; H to 1 Rh"}, "after": {"eV_against_the_top_on_the_structures_mesh": -0.36, "parting_B1–H2_Å": 3.24, "bonded": "B to 3 Rh; H to 3 Rh"}}, "at_the_top": {"bonds_to_the_slab_Å": {"B1–Rh(s)": [1.97, 1.97, 1.98], "H2–Rh(s)": [1.6]}, "bader_charge_e": 0.33, "bader_charges_e": {"B1": 0.38, "H2": -0.05}, "work_function_eV": {"clean": 5.43, "with_it": 5.42}, "d_band_centre_of_the_bonded_atoms_when_clean_eV": -1.77, "largest_move_of_a_slab_atom_Å": 0.14, "wavenumbers_cm-1": "449i 286 461 472 559 1909", "structure_Å": "B1 0.00 0.00 1.16; H2 -0.06 1.83 1.70; Rh(s) -1.43 -0.79 0.07; Rh(s) 1.43 -0.80 0.07; Rh(s) -0.01 1.68 0.11"}}, "run_times": ["a search for a fragment's poses with the learned potential PET-MAD (66 atoms): 130 s on 16 vCPUs (AMD EPYC).", "a search for a step's saddles with the learned potential PET-MAD (66 atoms): 410 s on 16 vCPUs (AMD EPYC).", "rev-vdW-DF2 search for a saddle and its ends in our DFT code, with the learned potential PET-MAD choosing the steps (66 atoms): 723 s on 16 vCPUs (AMD EPYC).", "rev-vdW-DF2 relaxation of a slab in our DFT code (64 atoms): 27 s on 16 vCPUs (AMD EPYC).", "rev-vdW-DF2 single point on a slab in our DFT code, with a search for lower electronic states, 3 runs (64 to 66 atoms): 21 to 273 s each on 16 vCPUs (AMD EPYC).", "r²SCAN+rVV10 single point on a slab in our DFT code, with a search for lower electronic states, 2 runs (64 to 66 atoms): 103 to 177 s each on 16 vCPUs (AMD EPYC).", "optB88-vdW single point on a slab in our DFT code, with a search for lower electronic states, 2 runs (64 to 66 atoms): 43 to 49 s each on 16 vCPUs (AMD EPYC).", "RPBE single point on a slab in our DFT code, with a search for lower electronic states, 2 runs (64 to 66 atoms): 26 to 45 s each on 16 vCPUs (AMD EPYC).", "searches for saddles and their ends with a learned potential, and not DFT (66 atoms): 20 s on one shared H100.", "rev-vdW-DF2 force constants of an adsorbate by finite differences in our DFT code (66 atoms): 148 s on 16 vCPUs (AMD EPYC)."]}